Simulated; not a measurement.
{"formula": "Ta3Al2C", "space_group": "P4_132", "property": "dilute substitutional solute", "of": {"solute": "Hf"}, "method": {"name": "r²SCAN supercell, relaxed in a fixed cell and corrected for its strain", "program": "dft", "known_error": "In pure non-magnetic metals, plain r²SCAN missed 22 measured heats of solution by 0.13 eV on average and up to 0.5, 32 changes of volume by 0.6 Å³ and up to 3.8, with transition metals' the worst, and 18 bindings with a vacancy by 0.07 eV and up to 0.2, and all three heats at saturation were 0.3 to 0.7 eV too high; no compound was checked."}, "notes": ["One atom of Hf took the place of one of Ta or Al or C in a supercell of 48 atoms that repeats every 10.0 Å, and the atoms were relaxed in the fixed cell. Each of three unlike sites was calculated.", "The values leave out spin–orbit coupling."], "caution": "Some of these results are doubtful; see the notes after them.", "values": {"replaces": "Ta", "heat_of_solution_from_its_element_eV": -0.45, "chemical_potential_of_the_replaced_atom_for_that_heat_from_its_element_eV": -0.3, "heat_of_solution_at_saturation_eV": 0.31, "change_of_volume_Å3_per_solute_atom": 3.4}, "structure": {"cell": {"a": 7.059}, "sites": [["Ta", "12d", 0.125, 0.2049, 0.4549], ["Al", "8c", 0.0704, 0.0704, 0.0704], ["C", "4a", 0.375, 0.375, 0.375]], "relaxed_in": "r²SCAN", "starting_structure": "a calculated one from the Materials Project"}, "ground_state": {"method": "r²SCAN", "program": "dft", "energy_above_hull_meV_per_atom": 0, "magnetic_order": "none"}, "notes_on_the_results": {"notes": ["Its heat of solution on Ta is −0.45 eV, counted from hcp Hf (space group P6_3/mmc), so dissolving it gives off heat. That is for the growth of the host that favours the solute most, with a chemical potential, counted from the element at 0 K, of −0.30 eV for Ta, in equilibrium with solid TaAl₃ from the Materials Project and solid Ta₂C from the Materials Project. The heat would be 1.21 eV on Al and 7.36 eV on C, in the growth that favours each. So those differences needn't be site preferences. The Hf prefers the site of Ta to that of Al by 1.69 eV where the host is grown poorest in Ta, the site of Ta to that of Al by 1.60 eV where it is poorest in Al, and the site of Ta to that of Al by 1.62 eV where it is poorest in C. At saturation the heat on Ta is 0.31 eV, with chemical potentials, counted from the elements at 0 K, of −0.69 eV for Hf and −0.24 eV for Ta, in equilibrium with solid Ta₂C from the Materials Project and solid HfAl₂ from the Materials Project. The higher the heat at saturation, the less dissolves.", "With the Hf on Ta, relaxing moves the nearest atoms: 2 C by 0.04 Å outwards. The Hf stays on the site, and as nearest neighbours has 2 C at 2.25 Å. By the cell's stress and the host's bulk modulus, each atom of Hf would swell the crystal by 3.4 Å³, or 23% of a mean atom's volume. This state has no moments, and no run started with one on the solute.", "On Al the Hf would change the volume by +8.0 Å³, and has 3 Al at 2.67 Å and 9 Ta at 2.91 to 3.02 Å. On C it would change the volume by +24.8 Å³, ends 0.90 Å off the site, and has 4 Ta at 2.28 to 2.63 Å.", "No site between the atoms was calculated. Each cell was relaxed again after the Hf had been pushed 0.3 Å off its place, so that no symmetry could hold it. That lowered the cell's energy by 0.41 eV for the lone Hf on C, and the results above are for that form. A lower form may still have been missed. Zero-point motion and the entropy of vibrations are left out."]}, "run_times": {"this_property": ["Choice of a supercell: 2 s on 16 vCPUs (AMD EPYC).", "r²SCAN single point (24 atoms, 432 k-points): 13 s on 16 vCPUs (AMD EPYC).", "r²SCAN single point, 10 runs: from 11 s (24 atoms, 432 k-points) to 2.8 min (48 atoms, 6×6×6 k-mesh) on 16 vCPUs (AMD EPYC), summing to 8.4 min.", "r²SCAN relaxation in a fixed cell, 10 runs (48 atoms, 3×3×3 k-mesh): from 18 s (4 steps) to 77 s (11 steps) on 16 vCPUs (AMD EPYC), summing to 6.2 min.", "Together these used 4.0 vCPU-hours.", "Its runs, timed or not, include those on the perfect crystal, but not any shared ones behind its elements' energies and its competing phases."]}}